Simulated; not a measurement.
{"formula": "SiC", "space_group": "R3m", "property": "point defect", "of": {"defect": "N on C's site", "site": ["C", "3a", 0, 0, 0.4723]}, "method": {"name": "HSE06 supercell at one k-point, with the atoms held where r²SCAN left them after a search in PBEsol, and corrected for its size", "program": "VASP 6.6.1, with our DFT code for the band gap and the permittivities, and pydefect 0.10.1 for the correction", "known_error": "Twenty donors' levels were 0.13 eV from measured ones on average, but the eight deeper than 0.1 eV were 0.3 off and the worst 1.2."}, "notes": ["The remaining notes are on the crystal's structure and ground state.", "The gap in r²SCAN is typically 20 to 30% too narrow, by our tests."], "caution": "Some of these results are doubtful; see the notes after them.", "values": {"stable_charges": null, "transition_levels": null}, "structure": {"cell": {"a": 3.078, "c": 68.004}, "sites": [["Si", "3a", 0, 0, 0], ["Si", "3a", 0, 0, 0.0741], ["Si", "3a", 0, 0, 0.1482], ["Si", "3a", 0, 0, 0.2223], ["Si", "3a", 0, 0, 0.2963], ["Si", "3a", 0, 0, 0.4445], ["Si", "3a", 0, 0, 0.5926], ["Si", "3a", 0, 0, 0.7037], ["Si", "3a", 0, 0, 0.8519], ["C", "3a", 0, 0, 0.0278], ["C", "3a", 0, 0, 0.1019], ["C", "3a", 0, 0, 0.1759], ["C", "3a", 0, 0, 0.25], ["C", "3a", 0, 0, 0.3241], ["C", "3a", 0, 0, 0.4723], ["C", "3a", 0, 0, 0.6205], ["C", "3a", 0, 0, 0.7316], ["C", "3a", 0, 0, 0.8797]], "relaxed_in": "r²SCAN", "starting_structure": "a measured one from the Crystallography Open Database"}, "ground_state": {"method": "r²SCAN", "program": "our DFT code", "energy_above_hull_meV_per_atom": 0, "magnetic_order": "none"}, "notes_on_the_results": {"notes": ["Charges from +1 to −1 were calculated, in a supercell of 162 atoms whose images lie 9.2 Å apart. There, at one mean-value k-point, away from Γ, VASP relaxed twelve defect structures with PBEsol, and then, with r²SCAN, the best at each charge that the defect held. A relaxation stops, often at its first step in the second functional, once it is predicted to gain under 4 meV more in the first or 8 meV in the second, and that gain is counted. One that runs out of steps may have up to 50 meV left. The size correction (after Kumagai and Oba) uses a static permittivity of 9.8 to 10.3 by axis. Of three sites it is on the one that is lowest at a charge of +1, by 0.04 and 0.07 eV in PBEsol. Its other charges were started only there, and on another site its levels may differ. Of the nine sites that C has, only three were calculated.", "VASP then ran HSE06 on two of the defect's structures and on the perfect cell, with the atoms held. Those are the states that were stable in r²SCAN or might become so, and the hybrid hasn't tested any other charge. The valence-band top is the perfect cell's highest level, moved by r²SCAN's step from its k-point to the true top, and the gap of 2.9 eV is HSE06's by our DFT code.", "Its levels in HSE06 aren't settled, since not every run finished soundly.", "Counting from the valence-band top, the study from r²SCAN's energies, in the same gap, has (+1/0) shallow, about 0.055 eV from the conduction-band bottom by a hydrogen-like model.", "These further numbers aren't settled. HSE06 has only a state at a charge of +1, and so no level."]}, "run_times": {"this_property": ["Our DFT code, r²SCAN single point (18 atoms, 64 k-points): 4 s on 4 vCPUs (Intel Xeon 6975P-C).", "Our DFT code, HSE06 single point with band energies (18 atoms, 64 k-points, bands at 2 k-points): 58 s on 16 vCPUs (Intel Xeon).", "Our DFT code, r²SCAN single point with band energies (18 atoms, 100 k-points, bands at 4 k-points): 8 s on 4 vCPUs (AMD EPYC).", "Our DFT code, r²SCAN DFPT Γ-point phonons, permittivity and Born charges with their ground state (18 atoms, 64 k-points, further k-points of its own for the field's response): 91 s on 4 vCPUs (Intel Xeon 6975P-C).", "pydefect, finite-size charge corrections, 15 runs: 2 to 5 s each on 4 vCPUs, summing to 47 s.", "Its runs, timed or not, include those on the perfect crystal, and the semilocal search for the defect's structures."]}}